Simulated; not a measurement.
{"formula": "Sr3Au6Ge2Si", "space_group": "P-3m1", "property": "optical response and colour of a metal", "method": {"name": "r²SCAN", "program": "dft", "known_error": "In our tests on 21 metals, its reflectance near 633 nm missed the measured one by 4 percentage points in the median, but by 19 to 28 in copper, TiN and AuAl₂, and in an earlier test by 38 in VN."}, "notes": ["The spectrum is that of independent particles, without local fields or spin–orbit coupling. The free electrons' damping isn't calculated, but taken as 0.1 eV. The transitions between bands are smeared by 0.1 eV, and their lifetimes, which would smooth peaks and dips, are left out.", "A reflectance is a flat surface's at normal incidence, and the colour is that of its mirror reflection in daylight. They and ε are means over polarisations. The film is free-standing and has that mean ε, and the sunlight is AM1.5G. The sphere is far smaller than the wavelength, and a value for a range is a mean over photon energy.", "r²SCAN puts the filled d bands of Au too high, so any transitions from them begin too low, in a true metal by some tenths of an eV.", "The lowest plasmon is taken as the first energy at which ε₁ rises through zero with an ε₂ under 2, or under 5 if that zero is sharp. The strongest peak of energy loss can lie far higher. Over 8 eV ε₁ often grazes zero, so the plasmon can be many eV wide, and another zero could have counted. Its energy hasn't been tested against measurement."], "values": {"unscreened_plasma_energy_of_free_electrons_eV": 3.57, "least_unscreened_plasma_energy_over_polarisations_eV": 3.12, "polarisation_of_plasmon_and_onset": "across c", "lowest_plasmon_eV": 11.4, "interband_onset_eV": null, "reflectance_percent": {"450 nm": 50, "550 nm": 48, "633 nm": 49, "650 nm": 49}, "permittivity_at_633_nm": {"ε1": 3.6, "ε2": 18}, "interband_ε2": {"0.5 eV": 14, "0.75 eV": 12, "1 eV": 14, "1.25 eV": 14, "1.5 eV": 16, "2 eV": 18, "3 eV": 13, "5 eV": 4.1}, "colour_CIELAB": {"L*": 75, "a*": 0, "b*": -2, "C*": 2}, "sunlight_absorbed_by_an_opaque_piece_percent": 50, "daylight_through_a_10_nm_film_percent": 26, "width_of_hyperbolic_range_eV": 0.0, "absorption_of_a_small_sphere_in_water_um2_per_um3": {"400 to 700 nm": 16, "700 to 1350 nm": 6.4}, "mean_interband_ε2_from_800_to_2500_nm": 14}, "structure": {"cell": {"a": 6.603, "c": 7.89}, "sites": [["Sr", "1a", 0, 0, 0], ["Sr", "2d", "1/3", "2/3", 0.3037], ["Au", "6i", 0.1787, 0.8213, 0.67], ["Ge", "2d", "1/3", "2/3", 0.8991], ["Si", "1b", 0, 0, 0.5]], "relaxed_in": "r²SCAN", "starting_structure": "a calculated one from the Alexandria database"}, "ground_state": {"method": "r²SCAN", "program": "dft", "energy_above_hull_meV_per_atom": 106, "magnetic_order": "none"}, "notes_on_the_results": {"notes": ["The free electrons' plasma energy is 3.57 eV (3.8 across c and 3.1 along c). The plasmon is given for light polarised across c, where the crystal conducts best. That polarisation's ε₁ first rises through zero at 0.91 eV, but with an ε₂ of 17 that is too damped to count as a plasmon. The lowest zero that is sharp, or has little loss, is the plasmon at 11.40 eV.", "Up to 8 eV, the mean ε₂ of the transitions between bands has a local peak of 19 at 1.8 eV. For light polarised across c, the ε₂ of the transitions between bands is already over 1 at 0.3 eV, the lowest energy that is looked at, so no onset is given. A clear window, in which it stays under 1 just above the plasmon, is looked for only where the plasmon lies under 5 eV.", "At 633 nm, depending on the polarisation, it reflects 47% across c and 54% along c, a contrast of 7 points.", "The absorption of a small sphere of it in water has no strong, clear peak between 0.5 and 5 eV, but rises to 98 μm² per μm³ by 5 eV. The sphere's plasmon needs ε₁ near −3.5 and a small ε₂.", "From 6.55 eV to 7.17 eV, ε₁ is negative for one polarisation and positive for another, and that is the widest of several such stretches. But to count as hyperbolic it has to be larger in size than ε₂ in both, and no such range is 0.05 eV wide. Within that stretch it comes nearest at 6.92 eV, where ε is −0.25 + 3.5i across c and 0.06 + 3.6i along c."]}, "run_times": {"this_property": ["r²SCAN single point with independent-particle optics (12 atoms, 288 k-points, 187 bands, k·p interpolation between the k-points): 3.6 min on 4 vCPUs (Intel Xeon)."]}}